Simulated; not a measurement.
{"formula": "SrPd4CuSn2", "space_group": "R-3m", "property": "relaxed structure and formation energy", "method": {"name": "r²SCAN", "program": "dft", "known_error": "On alloys and other crystals with few anions or none in our tests, it missed measured formation enthalpies by 0.05 eV per atom and volumes by 1.5% on average. Its competing phases and elements may have used any of our builds. Put on one zero, their energies agreed within 0.13 meV per atom in nine of ten, but about one magnetic run in fifty ended in another state."}, "notes": ["A learned potential took the relaxation's first steps, and DFT finished it. No distortion of lower symmetry was looked for, except any that an order of spins or orbitals brings, so the crystal may be unstable against one.", "The values with spin–orbit coupling rest on a further run, with no atom moved. All the others leave it out.", "The hull is built from a list of measured and predicted phases of these elements, in the same method. Most of those were relaxed by a learned potential and then loosely by DFT, which in a few left the potential's cell as it was.", "In our tests the cohesive energies of 22 transition metals missed by 0.4 eV per atom on average, and a compound carries its elements' errors in proportion.", "The states at the Fermi level are averaged over about 0.1 eV.", "A label such as Pd1 counts that element's sites, in the structure's order.", "The formation energy is relative to fcc Sr (ferromagnetic in r²SCAN, unlike the real metal; the moments lower that metal by about 8 meV per Sr atom), fcc Pd (ferromagnetic in r²SCAN, unlike the real metal; the moments lower that metal by about 10 meV per Pd atom), fcc Cu and grey Sn.", "Our list of phases has no other structure of this formula, so none was compared.", "r²SCAN puts grey tin, the reference for Sn, about 0.1 eV per atom too far below white tin, the metal (against the real difference in Mehl et al., arXiv:2010.07168). So a metal's formation energy can be about 0.1 eV too high for each Sn atom, as our fit to measured intermetallics also finds, with a wide scatter. That changes its energy above the hull only where elemental Sn is a competing phase."], "structure": {"cell": {"a": 4.469, "c": 27.113}, "sites": [["Sr", "3a", 0, 0, 0], ["Pd", "6c", 0, 0, 0.1348], ["Pd", "6c", 0, 0, 0.4076], ["Cu", "3b", 0, 0, 0.5], ["Sn", "6c", 0, 0, 0.236]], "relaxed_in": "r²SCAN", "before_relaxation": {"source": "a calculated one from the Alexandria database", "space_group": "R-3m", "cell": {"a": 4.51, "c": 27.394}, "sites": [["Sr", "3a", 0, 0, 0], ["Pd", "6c", 0, 0, 0.1348], ["Pd", "6c", 0, 0, 0.4066], ["Cu", "3b", 0, 0, 0.5], ["Sn", "6c", 0, 0, 0.236]]}}, "values": {"formation_energy_eV_per_atom": -0.529, "energy_above_hull_meV_per_atom": 65, "cohesive_energy_eV_per_atom": 4.11, "band_gap_eV": 0.0, "states_at_fermi_level_per_eV_per_atom": 0.46, "unenhanced_sommerfeld_coefficient_mJ_per_K2_per_mol_of_atoms": 1.09, "density_g_per_cm3": 8.65, "volume_Å3_per_atom": 19.54, "magnetic_order": "none", "formation_energy_with_spin_orbit_eV_per_atom": -0.523, "band_gap_with_spin_orbit_eV": 0.0, "states_at_fermi_level_with_spin_orbit_per_eV_per_atom": 0.47, "dimensions_of_bonding": 3, "is_polar": false, "nearest_neighbours_Å": {"Pd–Cu": 2.51, "Pd–Sn": 2.65, "Sr–Pd": 3.27}, "neighbours": {"Sr": "8 Pd (6 at 3.27 and 2 at 3.66 Å) and 6 Sn at 3.69 Å", "Pd1": "3 Cu at 2.72 Å, 4 Sn (1 at 2.74 and 3 at 2.77 Å), 6 Pd (3 at 3.06 and 3 at 3.10 Å) and 1 Sr at 3.66 Å", "Pd2": "1 Cu at 2.51 Å, 3 Sn at 2.65 Å, 3 Pd at 3.06 Å and 3 Sr at 3.27 Å", "Cu": "8 Pd (2 at 2.51 and 6 at 2.72 Å) [cube]", "Sn": "7 Pd (3 at 2.65, 1 at 2.74 and 3 at 2.77 Å), 3 Cu at 3.19 Å and 3 Sr at 3.69 Å"}, "lowest_mixture_of_other_formulas": [{"formula": "SrPd4Sn2", "space_group": "I4/mcm", "share_of_atoms": 0.875, "formation_energy_eV_per_atom": -0.678, "structure_is_by_analogy": true}, {"formula": "Cu", "share_of_atoms": 0.125}], "energy_above_that_mixture_meV_per_atom": 65}, "notes_on_the_results": {"notes": ["No lower state came from starting with parallel spins."]}, "run_times": {"relaxation_and_ground_state": ["The learned potential PET-MAD, first guess at the structure, which DFT may not use (8 atoms): 15 s on 4 vCPUs (AMD EPYC).", "r²SCAN single point, 5 runs (8 atoms): from 9 s (256 k-points, light settings) to 18 s (722 k-points) on 4 vCPUs (AMD EPYC), summing to 69 s.", "r²SCAN relaxation (8 atoms, 338 k-points, 6 steps): 12 s on 16 vCPUs (AMD EPYC).", "r²SCAN single point with band energies (8 atoms, 338 k-points, bands at 156 k-points): 14 s on 16 vCPUs (AMD EPYC).", "r²SCAN single point with density of states (8 atoms, 196 k-points, 1,568-point k-mesh for the density of states): 10 s on 16 vCPUs (AMD EPYC).", "r²SCAN+SOC single point with density of states (8 atoms, 196 k-points, 1,568-point k-mesh for the density of states): 27 s on 16 vCPUs (AMD EPYC).", "Together these used 22 vCPU-minutes."]}}